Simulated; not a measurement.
{"material": "amorphous Al₃₆Si₂₈Ti₂₂Y₁₄ oxide", "family": "silicate glasses and oxynitrides", "design": {"base": "Al", "second": "Si", "second_percent": 28, "third": "Y", "third_percent": 14, "fourth": "Ti", "fourth_percent": 22, "nitrogen": 0}, "nominal_atomic_percent": {"Al": 13.09, "O": 63.64, "Si": 10.18, "Ti": 8.0, "Y": 5.09}, "method": "One cell of this glass, which learned potentials quenched from the melt and DFT then relaxed. One cell's values scatter about the glass's. Springs kept the hot anions from pairing. So fast a quench leaves more disorder than a real glass has, and the composition may really crystallise or unmix. VASP then calculated the cells in r²SCAN+rVV10 at one k-point, without spin. A cell counts as relaxed if no force is over 0.15 eV/Å. A learned potential proposes how the ions follow a strain or a field, and directions in which it slides are pinned. That can leave one cell's modulus a fifth too high. The moduli are Voigt's averages, an upper bound. Neighbours are counted within 1.32 times the cation's usual distance to its three nearest anions, and their means are over the cations. The mean bond length averages each kind of bond's median. The formation energy is from the elements' crystals and molecules, whose runs had their own cutoff and k-meshes, with no correction. The electrons' responses are plain r²SCAN's. The spectrum is of independent electrons on a finer mesh, with the empty bands raised by HSE06's shift. Tauc's line is fitted where α is 30,000 to 200,000 per cm, and no gap is given where it ends well below the cells' lowest transitions. The index is at 633 nm, from ε∞ in a finite field, with that spectrum's dispersion.", "check_against_measurements": {"summary": "Against measurements on dense films and bulk glasses of oxides and oxynitrides, this method's mean error, and its root-mean-square error in a change, were: density 1% low and 5% (45 cases); Young's modulus 18% low and 21% (29 cases); index 1% high and 3% (34 cases); dielectric constant κ 3% low and 37% (76 cases); Tauc gap 13% low and 23% (31 cases, and 1 with no value). Over amorphous materials of all sorts, they were 1% high and 2% for 50 bond lengths, and 1% high and 13% for 53 coordination numbers. No formation energy or thermal conductivity was compared.", "properties": {"density": {"bar": "met", "least_change_taken_as_resolved": "12%"}, "Young's modulus": {"bar": "missed, with an error in a change of 21% (23% among films), against a bar of 11% and 64% for predicting no change", "least_change_taken_as_resolved": "26%"}, "refractive index": {"bar": "missed, with an error in a change of 4.1% among films, against a bar of 3.5% and 19% for predicting no change", "least_change_taken_as_resolved": "7%"}, "dielectric constant κ": {"bar": "missed, with an error in a change of 37% (45% among films), against a bar of 15% and 90% for predicting no change", "least_change_taken_as_resolved": "45%"}, "Tauc gap": {"bar": "missed, with an error in a change of 23%, against a bar of 9% and 39% for predicting no change", "least_change_taken_as_resolved": "26%"}, "mean bond length": {"bar": "missed, with an error in a change of 2.7% among films, against a bar of 2% and 22% for predicting no change", "least_change_taken_as_resolved": "4%"}, "mean coordination number": {"bar": "missed, with an error in a change of 13% (15% among films), against a bar of 10% and 69% for predicting no change", "least_change_taken_as_resolved": "17%"}}}, "atoms_in_the_cell": {"Al": 13, "O": 63, "Si": 10, "Ti": 8, "Y": 5}, "density_g_per_cm3": 3.372, "youngs_modulus_gpa": 95.636, "mean_coordination": 4.833, "mean_bond_length_angstrom": 1.902, "formation_energy_ev_per_atom": -3.26, "static_dielectric_constant": 10.224, "refractive_index": 1.8, "tauc_gap_ev": 4.609, "bulk_modulus_gpa": 71.275, "shear_modulus_gpa": 37.464, "electronic_dielectric_constant": 3.154, "hse06_gap_between_levels_at_gamma_ev": 4.611, "failures": [], "structure_from_the_learned_potential": {"cubic_cell_side_angstrom": 10.735, "positions_angstrom": {"Al": [[3.474, 8.593, 8.112], [5.006, 5.354, 4.5], [1.381, 9.863, 1.8], [6.025, 10.223, 4.569], [7.97, 3.36, 6.349], [4.765, 2.744, 0.705], [4.162, 8.813, 2.587], [1.718, 3.34, 9.729], [2.133, 2.371, 1.77], [10.635, 2.265, 7.963], [8.807, 6.994, 8.388], [10.52, 8.793, 10.116], [5.201, 1.251, 6.52]], "O": [[5.168, 1.173, 4.64], [1.369, 5.055, 9.758], [1.914, 8.689, 7.154], [5.474, 5.988, 6.078], [5.769, 3.205, 10.04], [10.423, 7.263, 7.646], [8.116, 5.061, 5.854], [2.524, 4.675, 5.91], [9.264, 3.062, 7.424], [3.053, 6.299, 0.592], [2.941, 2.857, 0.193], [5.289, 7.539, 1.945], [10.685, 9.833, 0.737], [10.58, 9.678, 8.598], [5.386, 3.688, 4.24], [7.529, 7.402, 7.208], [5.077, 4.445, 1.4], [7.334, 5.995, 1.143], [0.998, 7.555, 10.094], [0.675, 3.357, 1.57], [7.754, 0.056, 4.349], [3.337, 6.859, 8.37], [8.797, 8.24, 9.738], [5.457, 9.953, 2.935], [1.477, 2.443, 5.276], [3.519, 5.816, 3.785], [6.584, 4.67, 8.189], [3.795, 2.36, 6.677], [1.552, 3.318, 7.817], [8.39, 0.406, 10.424], [4.078, 4.531, 8.17], [3.594, 9.918, 9.2], [0.33, 2.245, 9.681], [3.418, 8.58, 4.187], [7.895, 8.929, 2.039], [7.543, 9.877, 7.633], [8.757, 5.553, 9.321], [8.163, 2.715, 4.655], [5.135, 1.155, 8.435], [1.907, 10.649, 5.089], [3.478, 2.45, 2.828], [0.526, 5.985, 1.41], [5.67, 6.229, 9.885], [8.515, 7.185, 3.932], [1.082, 4.807, 3.679], [5.908, 2.147, 2.228], [5.189, 8.193, 7.646], [4.795, 0.934, 0.321], [10.486, 9.106, 5.802], [6.113, 9.833, 10.067], [8.083, 3.548, 0.425], [9.382, 4.591, 2.761], [6.459, 5.963, 3.71], [6.455, 2.511, 6.791], [2.938, 9.251, 1.494], [1.282, 0.887, 1.842], [1.529, 6.864, 5.333], [6.679, 8.56, 5.219], [0.758, 9.0, 3.271], [0.305, 0.921, 6.965], [5.494, 10.258, 6.304], [10.199, 0.873, 4.401], [8.595, 1.436, 2.386]], "Si": [[0.76, 0.974, 5.439], [0.152, 4.707, 2.356], [4.814, 0.111, 9.652], [2.145, 5.598, 4.549], [6.457, 8.885, 6.843], [0.255, 8.829, 7.304], [4.908, 2.333, 3.544], [8.677, 1.363, 4.012], [1.499, 6.258, 0.154], [2.424, 3.107, 6.401]], "Ti": [[4.832, 6.111, 0.786], [1.804, 8.814, 4.826], [7.401, 6.548, 5.364], [5.398, 3.237, 8.286], [7.831, 9.808, 9.397], [7.368, 4.801, 10.145], [5.137, 6.058, 7.992], [7.212, 7.275, 2.396]], "Y": [[7.402, 4.0, 2.549], [10.094, 1.425, 0.735], [1.573, 5.985, 7.646], [9.361, 9.14, 3.891], [6.762, 0.164, 1.435]]}}, "structure_relaxed_by_dft": {"cubic_cell_side_angstrom": 10.671, "positions_angstrom": {"Al": [[3.42, 8.513, 8.08], [4.99, 5.327, 4.484], [1.383, 9.825, 1.771], [5.965, 10.128, 4.55], [7.887, 3.337, 6.353], [4.733, 2.723, 0.738], [4.142, 8.734, 2.564], [1.753, 3.344, 9.612], [2.104, 2.386, 1.729], [10.583, 2.221, 7.916], [8.741, 6.958, 8.35], [10.429, 8.766, 10.07], [5.108, 1.222, 6.492]], "O": [[5.115, 1.134, 4.616], [1.34, 5.039, 9.676], [1.889, 8.673, 7.107], [5.452, 5.929, 6.067], [5.83, 3.156, 10.058], [10.322, 7.258, 7.568], [8.124, 5.037, 5.872], [2.563, 4.677, 5.839], [9.15, 2.942, 7.432], [3.023, 6.253, 0.584], [2.942, 2.883, 0.174], [5.281, 7.468, 1.926], [10.569, 9.76, 0.788], [10.47, 9.661, 8.554], [5.326, 3.657, 4.249], [7.454, 7.353, 7.191], [5.064, 4.415, 1.426], [7.331, 5.911, 1.128], [0.999, 7.55, 9.989], [0.646, 3.373, 1.542], [7.697, 0.021, 4.342], [3.288, 6.765, 8.272], [8.719, 8.192, 9.694], [5.433, 9.875, 2.902], [1.413, 2.492, 5.176], [3.542, 5.85, 3.73], [6.594, 4.602, 8.146], [3.703, 2.302, 6.602], [1.5, 3.36, 7.714], [8.323, 0.446, 10.338], [4.071, 4.428, 8.206], [3.515, 9.824, 9.189], [0.404, 2.203, 9.606], [3.46, 8.531, 4.193], [7.862, 8.86, 1.993], [7.492, 9.832, 7.562], [8.759, 5.506, 9.266], [8.087, 2.701, 4.657], [5.046, 1.135, 8.413], [1.945, 10.63, 4.992], [3.454, 2.441, 2.78], [0.468, 6.001, 1.368], [5.657, 6.182, 9.821], [8.49, 7.164, 3.916], [1.125, 4.817, 3.612], [5.881, 2.127, 2.232], [5.139, 8.125, 7.655], [4.728, 0.918, 0.356], [10.429, 9.101, 5.736], [6.059, 9.764, 10.017], [8.191, 3.48, 0.435], [9.324, 4.614, 2.813], [6.46, 5.904, 3.701], [6.384, 2.458, 6.764], [2.93, 9.18, 1.462], [1.259, 0.905, 1.808], [1.511, 6.851, 5.291], [6.586, 8.466, 5.197], [0.817, 8.932, 3.246], [0.384, 0.913, 6.906], [5.411, 10.167, 6.286], [10.131, 0.856, 4.36], [8.514, 1.441, 2.39]], "Si": [[0.776, 0.989, 5.361], [0.138, 4.72, 2.334], [4.737, 0.084, 9.632], [2.168, 5.613, 4.493], [6.388, 8.814, 6.821], [0.229, 8.828, 7.248], [4.864, 2.305, 3.535], [8.598, 1.344, 4.015], [1.473, 6.244, 0.123], [2.382, 3.113, 6.311]], "Ti": [[4.803, 6.058, 0.771], [1.838, 8.787, 4.809], [7.397, 6.513, 5.34], [5.415, 3.178, 8.303], [7.772, 9.772, 9.324], [7.404, 4.719, 10.111], [5.102, 5.995, 7.964], [7.199, 7.211, 2.367]], "Y": [[7.375, 3.946, 2.568], [9.988, 1.509, 0.714], [1.488, 5.949, 7.558], [9.36, 9.102, 3.785], [6.726, 0.159, 1.425]]}}, "run_times": ["melt and quench on the learned potential PET-MAD-S 1.6 (with VASP's single points, to correct its pressure), 6 runs (99 atoms): 7,253 to 11,744 s each on 4 vCPUs (AMD EPYC).", "r²SCAN+rVV10 relaxation in VASP, 6 runs (99 atoms): 243 to 1,991 s each on 16 vCPUs (AMD EPYC, Intel Xeon).", "r²SCAN response to a field in VASP, 4 runs (99 atoms): 758 to 2,874 s each on 16 vCPUs (AMD EPYC, Intel Xeon).", "r²SCAN+rVV10 force constants in VASP, 4 runs (99 atoms): 534 to 2,534 s each on 16 vCPUs (AMD EPYC).", "r²SCAN+rVV10 elastic constants in VASP, 6 runs (99 atoms): 659 to 1,482 s each on 16 vCPUs (AMD EPYC, Intel Xeon).", "HSE06 levels in VASP, 4 runs (99 atoms): 120 to 239 s each on 16 vCPUs (AMD EPYC, Intel Xeon).", "r²SCAN optical spectrum in VASP, 4 runs (99 atoms): 450 to 830 s each on 16 vCPUs (AMD EPYC, Intel Xeon)."]}